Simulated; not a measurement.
{"formula": "LaPt2", "space_group": "Fd-3m", "property": "surface energy and work function", "of": {"face": "(1 1 1)", "termination": "half a plane of Pt, with La at 0.57 Å beneath it as cut"}, "method": {"name": "r²SCAN on a slab", "program": "dft", "known_error": "In our r²SCAN tests, work functions were 0.2 eV too low on average and up to 0.7 (37 faces of 16 crystals), and five elements' mean surface energies within 21% of measurement; compounds' are untested."}, "notes": ["The surface stress is rough: in our test on one face of a metal, it went from 0.8 to 1.9 N/m with the mesh and the thickness.", "The cut leaves half of one plane on each side, and a face that ends in a whole plane can have very different values.", "The cut breaks 34.0 La–Pt (3.24 Å), 11.3 La–La (3.39 Å) and 11.3 Pt–Pt (2.77 Å) bonds per nm², for the two new faces together.", "The slab is bare and stoichiometric. A learned potential (PET-OMat) chose its cut and starting positions, from which r²SCAN relaxed it. A reconstruction may have been missed, and no other thickness was tried.", "The values leave out spin–orbit coupling."], "structure": {"origin_choice": 2, "cell": {"a": 7.823}, "sites": [["La", "8a", 0.125, 0.125, 0.125], ["Pt", "16d", 0.5, 0.5, 0.5]], "relaxed_in": "r²SCAN", "starting_structure": "a measured one from the Crystallography Open Database", "slab": {"atoms": 36, "thickness_A": 13.5, "surface_cell": {"a": 5.53, "b": 9.58, "gamma": 90.0}}}, "values": {"surface_energy_J_per_m2": 1.4, "work_function_eV": 3.14, "tensile_surface_stress_averaged_over_directions_N_per_m": 2.6, "outer_atoms_move_out_from_slab_middle_A": {"Pt": -0.08}}, "ground_state": {"method": "r²SCAN", "program": "dft", "energy_above_hull_meV_per_atom": 10, "magnetic_order": "none"}, "notes_on_the_results": {"notes": ["Another cut of this face gives 1.47 J/m², as the mean of its two sides.", "Another cut of this face gives 1.33 J/m², as the mean of its two sides."]}, "run_times": {"this_property": ["The learned potential PET-OMat, first guess at the structure, which DFT may not use (6 atoms): 14 s on 4 vCPUs (AMD EPYC).", "The learned potential PET-OMat, screening and relaxations of candidate slabs, 3 runs (at most 112 atoms): from 40 s (1 face) to 3.9 min (7 faces) on 16 vCPUs, summing to 5.8 min.", "r²SCAN relaxation in a fixed cell, 7 runs (cell with vacuum): from 20 s (18 atoms, 49 k-points, 5 steps) to 2.4 min (36 atoms, 28 k-points, 7 steps) on 16 vCPUs, summing to 11 min.", "r²SCAN single point, 9 runs: from 20 s (12 atoms, 833 k-points) to 1.8 min (36 atoms, 60 k-points, cell with vacuum) on 16 vCPUs (AMD EPYC), summing to 8.3 min.", "r²SCAN single point, 2 runs (6 atoms): 54 s (1,500 k-points) and 96 s (1,680 k-points) on 4 vCPUs (AMD EPYC).", "Together these used 6.8 vCPU-hours.", "These runs were for 7 cuts of its faces together."]}}